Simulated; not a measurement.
{"formula": "C20H32Cl2CuN4O12", "space_group": "P-1", "property": "orbital make-up of the electronic states", "method": {"name": "r²SCAN+rVV10, with Löwdin's projections of the states", "program": "our DFT code", "known_error": "In our tests on 61 crystals, our DFT code and VASP agreed within 0.05 eV on a centre and 1 point on a share nine times in ten, but another choice of orbitals often changes a share by 10 to 60% of itself, and typically moves a centre by 0.1 eV, or by 0.3 for an early metal's d and 0.7 for a metal's p."}, "notes": ["Our DFT code projects the states on free atoms' orbitals, made orthogonal by Löwdin's method, and our own script averages over energy, so counts and shares are approximate.", "A shell's centre is the mean energy of the middle 80% of its filled states, over all its element's atoms, and its marks are the means around their 10% and 90% points. Its count includes its share of the bonds, so a formally empty shell has one too.", "What a shell has below the lowest energy that is counted, as in the 2s bands of N, O and F, is left out, so its count can be short.", "Energies are from the valence-band top, and states are counted down to −12 eV. A shell may have gaps between its marks, so its centre is a mean and needn't be a level. Weight in a distant band can pull a mark far out, and the centre too.", "The shares of the highest filled and the lowest empty state are means over any states that are degenerate with them. Those within 0.3 eV can differ, since a flatter band nearby can outweigh that state.", "The rest of the states lies in shells that aren't named, such as most elements' outer s, or in no orbital, as between the atoms. Most metals' empty p shells aren't projected on, so their neighbours' counts and shares take in part of that weight.", "The remaining notes are on the crystal's structure and ground state.", "r²SCAN binds monovalent Cu in oxides too weakly against divalent Cu and the metal, by about 0.1 eV for each Cu atom in our test against measurement. So it makes Cu₂O unstable against CuO and Cu, though the real one is stable.", "Without a U, the gap in r²SCAN+rVV10 of a compound with moments on an open d shell can be several times too narrow.", "r²SCAN+rVV10 can choose the wrong magnetic order, or give one to a crystal that really has none."], "caution": "The crystal's structure or ground state is in some doubt; see the notes after the results.", "values": {"filled_shells": {"N 2p": {"electrons_per_atom": 2.2, "centre_eV": -7.05, "lower_mark_eV": -9.4, "upper_mark_eV": -3.3}, "H 1s": {"electrons_per_atom": 0.5, "centre_eV": -7.0, "lower_mark_eV": -9.3, "upper_mark_eV": -4.4}, "Cu 3d": {"electrons_per_atom": 9.2, "centre_eV": -2.07, "lower_mark_eV": -4.8, "upper_mark_eV": -0.6}, "C 2p": {"electrons_per_atom": 2.6, "centre_eV": -5.44, "lower_mark_eV": -9.2, "upper_mark_eV": -1.8}, "O 2p": {"electrons_per_atom": 4.9, "centre_eV": -4.41, "lower_mark_eV": -8.4, "upper_mark_eV": -1.4}, "Cl 3p": {"electrons_per_atom": 5.7, "centre_eV": -1.82, "lower_mark_eV": -2.6, "upper_mark_eV": -1.5}}, "shares_within_0.3_eV_of_the_valence_band_top_percent": {"O 2p": 37, "Cu 3d": 32, "C 2p": 21, "N 2p": 8, "the rest": 2}, "shares_within_0.3_eV_of_the_conduction_band_bottom_percent": {"Cu 3d": 70, "O 2p": 22, "H 1s": 1, "C 2p": 1, "the rest": 6}, "shares_of_the_highest_filled_state_percent": {"Cu 3d": 48, "O 2p": 33, "C 2p": 12, "N 2p": 4, "the rest": 3}, "shares_of_the_lowest_empty_state_percent": {"Cu 3d": 70, "O 2p": 22, "C 2p": 1, "H 1s": 1, "the rest": 6}, "other_spins_edge_below_the_valence_band_top_eV": 0.12, "other_spins_edge_above_the_conduction_band_bottom_eV": 0.36, "top_and_bottom_have_opposite_spins": false}, "structure": {"cell": {"a": 6.408, "b": 10.19, "c": 10.279, "alpha": 85.59, "beta": 73.76, "gamma": 89.69}, "sites": [["N", "2i", 0.1908, 0.7015, 0.5915], ["N", "2i", 0.3619, 0.0842, 0.3174], ["H", "2i", 0.1029, 0.6023, 0.7832], ["H", "2i", 0.1103, 0.7873, 0.1578], ["H", "2i", 0.1298, 0.8374, 0.7955], ["H", "2i", 0.1525, 0.7709, 0.9378], ["H", "2i", 0.1624, 0.3838, 0.6975], ["H", "2i", 0.181, 0.912, 0.2132], ["H", "2i", 0.2128, 0.2068, 0.619], ["H", "2i", 0.2278, 0.4045, 0.9475], ["H", "2i", 0.2874, 0.1788, 0.94], ["H", "2i", 0.2754, -0.0036, 0.5132], ["H", "2i", 0.286, 0.7882, 0.3956], ["H", "2i", 0.3481, 0.5758, 0.291], ["H", "2i", 0.3932, 0.0487, 0.8785], ["H", "2i", 0.3783, 0.4018, 0.2126], ["H", "2i", 0.4327, 0.1803, 0.1266], ["H", "2i", 0.4654, 0.363, 0.9274], ["Cu", "1a", 0, 0, 0], ["C", "2i", 0.158, 0.5896, 0.6755], ["C", "2i", 0.192, 0.4682, 0.6239], ["C", "2i", 0.2603, 0.4562, 0.4835], ["C", "2i", 0.2654, 0.2099, 0.5092], ["C", "2i", 0.2599, 0.694, 0.4549], ["C", "2i", 0.2945, 0.3281, 0.4262], ["C", "2i", 0.294, 0.5743, 0.4006], ["C", "2i", 0.2986, 0.0905, 0.4538], ["C", "2i", 0.3554, 0.3168, 0.2854], ["C", "2i", 0.3872, 0.1956, 0.2336], ["O", "2i", 0.0583, 0.8725, 0.1894], ["O", "2i", 0.133, 0.8547, 0.8894], ["O", "2i", 0.1559, 0.8168, 0.639], ["O", "2i", 0.2888, 0.0819, 0.9591], ["O", "2i", 0.3318, 0.3398, 0.9055], ["O", "2i", 0.3989, 0.9692, 0.2667], ["Cl", "2i", 0.2101, 0.6046, 0.0534]], "relaxed_in": "r²SCAN+rVV10", "starting_structure": "a measured one from the Crystallography Open Database"}, "ground_state": {"method": "r²SCAN+rVV10", "program": "our DFT code", "energy_above_hull_meV_per_atom": 261, "magnetic_order": "ferromagnetic", "kind_of_order_is_decided_in_this_method": false}, "notes_on_the_results": {"notes": ["The remaining notes are on the crystal's structure and ground state.", "Its volume ends 6% smaller than in the measured structure from which it began. The calculation leaves out thermal and zero-point expansion.", "The magnetic order is undecided, since the lowest states are too close to rank with confidence."]}, "run_times": {"this_property": ["Our DFT code, r²SCAN+rVV10 single point with density of states (71 atoms, 36 k-points, 324-point k-mesh for the density of states, spin-polarised): 11 min on 16 vCPUs (Intel Xeon)."]}}